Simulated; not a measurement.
{"formula": "InAs", "space_group": "P6_3mc", "property": "point defect", "of": {"defect": "As on In's site"}, "method": {"name": "DD-RSH-CAM supercell at one k-point, with the atoms held where r²SCAN+rVV10 left them after a search in PBEsol, and corrected for its size", "program": "VASP 6.6.1, with our DFT code for the band gap and the permittivities, and pydefect 0.10.1 for the correction", "known_error": "This sort of defect wasn't checked systematically, but donors' levels deeper than 0.1 eV were 0.4 eV from measured ones on average, and anion vacancies' 0.2 eV."}, "notes": ["Those differ slightly, which adds to the error of any difference between the runs, and can by itself fail a check.", "Only the nearest neighbours are listed, so longer bonds may be left out."], "caution": "Some of these results are doubtful; see the notes after them.", "values": {"host_band_gap_eV": 0.56, "stable_charges": [2, 1, 0], "further_charges_may_be_stable": true, "transition_levels": [{"charges": "+2/+1", "above_valence_band_eV": 0.33, "below_conduction_band_eV": 0.24}, {"charges": "+1/0", "above_valence_band_eV": null, "below_conduction_band_eV": null}]}, "structure": {"cell": {"a": 4.291, "c": 7.054}, "sites": [["In", "2b", "1/3", "2/3", 0], ["As", "2b", "1/3", "2/3", 0.3743]], "relaxed_in": "r²SCAN+rVV10", "starting_structure": "a calculated one from the Open Quantum Materials Database"}, "ground_state": {"method": "r²SCAN+rVV10", "program": "our DFT code", "energy_above_hull_meV_per_atom": 7, "magnetic_order": "none"}, "notes_on_the_results": {"notes": ["Charges from +2 to −2 were calculated, in a supercell of 48 atoms whose images lie 11.1 Å apart. There, at one mean-value k-point, away from Γ, VASP relaxed 16 defect structures with PBEsol, and then, with r²SCAN+rVV10, the best at each charge that the defect held. A relaxation stops, often at its first step in the second functional, once it is predicted to gain under 4 meV more in the first or 8 meV in the second, and that gain is counted. One that runs out of steps may have up to 50 meV left. The size correction (after Kumagai and Oba) uses a static permittivity of 13.1 to 14.5 by axis, from our DFT code's perturbation theory with r²SCAN. That functional gives this crystal a direct gap of only 0.21 eV, so the permittivity is a rough one, from a coarse k-mesh that avoids the points of high symmetry.", "VASP then ran DD-RSH-CAM on three of the defect's structures and on the perfect cell, with the atoms held. Those are the states that were stable in r²SCAN or might become so, and the hybrid hasn't tested any other charge. The valence-band top is the perfect cell's highest level, moved by r²SCAN's step from its k-point to the true top, and the gap of 0.6 eV is DD-RSH-CAM's by our DFT code. DD-RSH-CAM's share of exact exchange falls from 100% at short range to 8% at long range, which is the inverse of the crystal's electronic permittivity, and is half way between at 0.4 Å.", "As the Fermi level rises through the gap, the defect's charge goes from +2 to +1, then 0. (+2/+1) lies 0.33 eV above the valence-band top and 0.24 eV below the conduction-band bottom. (+1/0) isn't settled: at a charge of 0, a further electron may well be held like the one before it, but this method can't show by how much. It isn't known whether the defect can turn negative.", "Counting from the valence-band top, the study from r²SCAN+rVV10's energies, in HSE06's gap of 0.5 eV, has (+2/+1) at 0.13 eV; (+1/0) not settled. That puts (+2/+1) 0.34 eV below HSE06's conduction-band bottom.", "At a charge of +2, it has 4 As at 2.48 to 2.51 Å, where In had 4 As at 2.63 Å. At a charge of +1, with one unpaired electron and 79% of the atoms' spin on five As, it has 4 As at 2.54 to 2.58 Å, where In had 4 As at 2.63 Å.", "Not every starting structure settled in the search for a distortion that traps an electron at a charge of +2, so a lower state at a charge of +1 may have been missed.", "These further numbers aren't settled. By DD-RSH-CAM's own states, at +2, +1 and 0, (+1/0) lies 0.08 eV inside the conduction band.", "The remaining notes are on the crystal's structure and ground state.", "The crystal lies 7 meV per atom above another structure of this formula, a measured one (COD 1537448) in space group F-43m.", "In r²SCAN+rVV10, a gap as narrow as this crystal's is often half the real one, or less."]}, "run_times": {"this_property": ["Our DFT code, r²SCAN DFPT permittivity and Born charges with their ground state (4 atoms, 486 k-points, 1,568-point k-mesh for the density and further k-points of its own for the field's response): 95 s on 4 vCPUs (AMD EPYC).", "Our DFT code, RPA@r²SCAN dielectric matrix at one q-point with its ground state (4 atoms, 2×2×2 k-mesh, 1,010 empty bands, 150 eV screening cutoff): 9 s on 16 vCPUs (AMD EPYC).", "Our DFT code, DD-RSH-CAM single point (4 atoms, 196 k-points): 25 s on 16 vCPUs (AMD EPYC).", "Our DFT code, DD-RSH-CAM's screened stand-in single point with band energies (4 atoms, 196 k-points, bands at 3 k-points): 36 s on 16 vCPUs (AMD EPYC).", "Our DFT code, r²SCAN single point, 2 runs (4 atoms): 6 s (108 k-points) and 10 s (486 k-points) on 4 vCPUs (Intel Xeon).", "Our DFT code, r²SCAN single point with band energies, 3 runs (4 atoms): from 6 s (245 k-points, bands at 3 k-points) to 14 s (245 k-points, bands at 112 k-points) on 4 vCPUs, summing to 28 s.", "Our DFT code, HSE06 single point (4 atoms, 196 k-points): 16 s on 16 vCPUs (AMD EPYC).", "Our DFT code, HSE06 single point with band energies (4 atoms, 196 k-points, bands at 3 k-points): 43 s on 16 vCPUs (AMD EPYC).", "Our DFT code, r²SCAN DFPT permittivity and Born charges with their ground state (4 atoms, 75 k-points): 95 s on 4 vCPUs (AMD EPYC).", "Our DFT code, r²SCAN DFPT Γ-point phonons with their ground state (4 atoms, 75 k-points): 3.8 min on 4 vCPUs (AMD EPYC).", "pydefect, finite-size charge corrections, 17 runs: 2 s each on 4 vCPUs, summing to 34 s.", "Its runs, timed or not, include those on the perfect crystal, and the semilocal search for the defect's structures."]}}